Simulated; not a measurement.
{"material": "amorphous SiO₂/largely crystalline HfO₂ with an oxide layer of 50% La and 50% Lu", "family": "dipole layers between amorphous silica and largely crystalline hafnia", "design": {"dopant": "La", "codopant": "Lu", "share": 50}, "added_cations_1e14_per_cm2": {"La": 3.63, "Lu": 3.63}, "method": "Learned potentials made this structure. NEP89 quenched the two films, and PET-MAD relaxed them, and then, with every mass set to 25 u, melted the middle of the stack at 5000 K, held it at 3200 K for 4.5 ps, cooled it to 1400 K in 9 ps and then to 100 K, and relaxed it. r²SCAN at 500 eV (PAW, Γ point, dipole correction) then relaxed it for up to 12 steps, towards 0.12 eV/Å. Atoms tagged 0 stayed where the potentials put them, and those tagged 2 moved as one body. The undoped stacks' and crystalline oxides' values were calculated beforehand in the DFT code, with the same PAW files. A threshold shift is the vacuum step of a blank, which is the same stack with a layer of HfO₂, less this stack's.", "check_against_measurements": "This method missed its check: for six elements, differences between mean shifts were 0.32 V off, where 0.25 was allowed and predicting no change gives 0.44. That supports a large change's direction, and not its size. The other quantities are unchecked. No measured shift was compared for Lu.", "limits": "There is no silicon channel, gate metal or fixed charge, and the layer was put at the interface by hand. The potentials have no explicit long-range electrostatics. PET-MAD's energies favour large dipoles more than r²SCAN's do, so it probably exaggerates differences between layers. The slab's free faces can set its gap. The melt's height is fixed by an assumed volume for each oxide, which the added thickness mostly repeats.", "note": "This is one small glass. Its step scatters from glass to glass by 0.6 to 1.2 V, depending on the layer, so only the mean of many is a prediction. A state's shares are as the DFT code divides it among the atoms, and another division would give other shares.", "zero_of_the_shifts": "The blank only adds HfO₂ to HfO₂, which should shift nothing, yet its vacuum step lies 0.26 ± 0.05 V from that of the stack with no layer, for an unknown cause. So the zero of these shifts is unsure by about that much, and those from the blank were mostly more negative than the measured ones.", "threshold_shift_of_all_cells_V": {"mean": -0.413, "standard_error": 0.068, "cells": 128, "mean_from_the_stack_with_no_layer": -0.148}, "r2SCAN": {"vacuum_step_hafnia_less_silica_eV": -0.732, "slab_gap_eV": 4.131, "highest_filled_state_shares": {"Si": 0.0, "O": 0.95, "Hf": 0.05, "Lu": 0.0, "La": 0.0}, "lowest_empty_state_shares": {"Si": 0.0, "O": 0.4, "Hf": 0.59, "Lu": 0.0, "La": 0.01}, "threshold_shift_V": -0.509, "largest_force_left_eV_per_angstrom": 0.074, "dopants": {"La": {"effective_coordination_number": 5.25, "oxygen_bond_angstrom": 2.412, "share_of_its_oxygens_on_Si": 0.53, "share_of_its_oxygens_on_Hf": 0.53}, "Lu": {"effective_coordination_number": 5.42, "oxygen_bond_angstrom": 2.224, "share_of_its_oxygens_on_Si": 0.65, "share_of_its_oxygens_on_Hf": 0.41}}, "Si_O_Si_bridges": 40, "oxygens_on_one_Si": 16, "O_O_bonds": 0}, "structure_from_the_learned_potentials": {"cell_angstrom": [10.5, 10.5, 29.0], "elements": "Si Si O O O O Si Si O Si Si Si O O Si O O O O O Si Si Si O Si Si O O Si Si O Si O O O O O Si Si O O O O O O O O O O O Si O Si O O O Si O O O Si O O O O O O O O Si Si O O O O O Hf Hf Hf O O O Hf O O O O O Hf O Hf O Hf O O O O Hf O O Hf O Hf Hf Hf O O Hf Hf O Hf O O O O O Hf O O O O O Hf Hf Hf O Hf O Hf O O O O O O Hf O O O O O Hf O Hf O O O Lu La O O O Lu O O Lu O La La La O O O Lu", "tags": "11101110100010000010101010011111000100001110011001001010010111100110010111211111121212222121212112221222111211222212111221212112221111222222112111111111111111111111", "positions_angstrom": [[4.332, 1.494, 12.523], [8.136, 1.064, 9.088], [1.897, 5.666, 9.381], [2.651, 1.291, 7.088], [2.563, 9.809, 10.856], [0.691, 10.24, 14.924], [1.518, 8.523, 10.915], [8.625, 1.405, 5.978], [5.289, 5.363, 13.262], [2.862, 2.906, 7.018], [1.826, 6.92, 8.371], [10.411, 3.842, 5.929], [4.917, 8.711, 10.464], [6.499, 3.457, 7.252], [7.624, 4.631, 7.296], [4.256, 3.054, 6.097], [7.015, 5.874, 6.472], [8.949, 10.359, 5.556], [6.674, 9.845, 12.101], [7.37, 8.236, 5.43], [9.935, 0.522, 14.178], [3.783, 0.12, 7.125], [2.685, 4.348, 9.866], [3.461, 9.398, 6.094], [5.638, 8.624, 11.907], [7.291, 8.768, 8.636], [8.755, 1.414, 7.622], [9.936, 4.083, 13.822], [9.272, 5.085, 12.767], [7.698, 4.049, 10.232], [0.092, 1.445, 13.001], [4.962, 4.479, 11.894], [2.096, 7.242, 5.225], [6.136, 8.044, 7.746], [7.091, 1.838, 5.492], [2.07, 7.459, 11.996], [9.135, 4.276, 6.841], [0.604, 6.722, 5.712], [6.324, 7.329, 6.283], [3.176, 3.6, 8.477], [2.016, 5.288, 13.583], [1.351, 7.734, 14.49], [7.68, 2.472, 9.79], [7.843, 4.937, 8.859], [9.776, 2.42, 5.346], [7.739, 8.148, 10.028], [1.396, 8.131, 9.353], [1.421, 3.504, 6.512], [3.222, 7.095, 7.548], [8.893, 4.452, 11.298], [3.409, 7.758, 6.07], [8.639, 8.682, 7.677], [6.532, 6.41, 13.572], [4.869, 7.239, 5.561], [2.831, 1.034, 13.004], [10.0, 7.893, 5.447], [8.78, 8.806, 6.029], [4.523, 0.88, 10.963], [7.026, 10.352, 8.884], [6.35, 4.268, 11.098], [1.296, 6.663, 13.253], [6.614, 7.419, 14.867], [1.794, 3.3, 10.698], [5.224, 0.85, 6.901], [3.758, 9.966, 8.586], [7.906, 5.524, 13.606], [3.916, 4.975, 10.762], [0.204, 5.249, 5.092], [0.657, 6.54, 7.33], [4.036, 10.032, 10.17], [5.748, 2.313, 6.38], [9.238, 0.489, 10.134], [7.168, 5.49, 17.064], [5.339, 0.654, 18.261], [7.882, 2.465, 23.903], [7.692, 2.698, 17.465], [7.152, 4.264, 18.87], [3.995, 4.354, 19.724], [2.202, 7.847, 19.414], [0.054, 0.967, 17.66], [3.92, 9.148, 19.593], [2.632, 5.969, 23.896], [9.649, 6.735, 19.07], [10.324, 2.468, 23.846], [3.015, 2.502, 16.113], [7.884, 5.963, 23.898], [2.626, 9.468, 23.9], [10.278, 7.72, 21.889], [9.029, 7.717, 23.476], [9.052, 4.856, 18.963], [6.442, 9.464, 22.375], [2.774, 0.62, 18.076], [9.03, 0.714, 23.478], [0.952, 6.394, 20.024], [7.555, 4.211, 22.086], [5.409, 1.23, 13.681], [3.778, 6.52, 19.586], [3.776, 0.716, 23.476], [5.028, 0.715, 21.891], [7.557, 0.712, 22.09], [10.465, 0.171, 19.463], [5.029, 7.714, 21.889], [3.776, 7.718, 23.473], [3.778, 4.217, 23.477], [6.656, 0.768, 19.686], [5.604, 8.177, 17.652], [1.274, 1.724, 19.894], [1.193, 5.97, 22.37], [7.445, 7.486, 16.908], [6.242, 5.725, 20.15], [6.442, 5.964, 22.374], [7.556, 7.716, 22.088], [5.028, 4.215, 21.893], [10.28, 0.716, 21.89], [5.199, 3.916, 18.231], [10.325, 5.969, 23.843], [1.713, 2.488, 17.687], [9.314, 1.592, 15.262], [0.609, 3.535, 16.405], [2.306, 7.72, 22.081], [2.307, 0.719, 22.084], [6.414, 9.412, 20.341], [6.441, 2.462, 22.376], [5.596, 7.642, 19.677], [1.19, 9.469, 22.37], [6.778, 2.659, 20.239], [4.048, 9.586, 17.438], [10.32, 9.469, 23.845], [1.193, 2.468, 22.372], [2.631, 2.468, 23.901], [4.579, 8.856, 13.111], [7.768, 7.514, 18.941], [9.611, 6.752, 16.996], [3.899, 2.421, 20.264], [5.067, 9.464, 23.843], [9.029, 4.213, 23.473], [5.073, 2.464, 23.849], [5.075, 5.968, 23.849], [7.878, 9.465, 23.908], [2.307, 4.218, 22.086], [2.39, 4.038, 18.679], [3.156, 0.677, 20.059], [10.279, 4.214, 21.887], [8.504, 0.804, 16.897], [6.535, 7.298, 12.212], [8.46, 0.377, 19.035], [8.742, 10.05, 13.645], [8.655, 9.349, 11.472], [5.255, 2.313, 16.359], [4.276, 3.124, 12.462], [10.24, 6.41, 12.669], [0.067, 8.677, 18.66], [6.378, 9.938, 14.287], [2.404, 8.322, 17.444], [8.648, 9.227, 16.528], [2.699, 9.548, 14.01], [6.742, 0.595, 15.996], [0.883, 1.251, 10.958], [9.098, 4.343, 16.083], [1.654, 3.173, 14.2], [1.551, 9.626, 20.341], [0.269, 9.277, 11.541], [4.11, 9.954, 15.525], [0.308, 8.568, 16.405]]}, "structure_after_r2SCAN": {"cell_angstrom": [10.5, 10.5, 29.0], "elements": "Si Si O O O O Si Si O Si Si Si O O Si O O O O O Si Si Si O Si Si O O Si Si O Si O O O O O Si Si O O O O O O O O O O O Si O Si O O O Si O O O Si O O O O O O O O Si Si O O O O O Hf Hf Hf O O O Hf O O O O O Hf O Hf O Hf O O O O Hf O O Hf O Hf Hf Hf O O Hf Hf O Hf O O O O O Hf O O O O O Hf Hf Hf O Hf O Hf O O O O O O Hf O O O O O Hf O Hf O O O Lu La O O O Lu O O Lu O La La La O O O Lu", "tags": "11101110100010000010101010011111000100001110011001001010010111100110010111211111121212222121212112221222111211222212111221212112221111222222112111111111111111111111", "positions_angstrom": [[4.335, 1.291, 12.483], [8.136, 1.053, 9.074], [1.897, 5.67, 9.383], [2.651, 1.291, 7.088], [2.609, 9.65, 10.865], [0.641, 9.968, 14.768], [1.503, 8.425, 10.872], [8.625, 1.405, 5.978], [5.254, 5.074, 13.277], [2.862, 2.906, 7.018], [1.826, 6.92, 8.371], [10.411, 3.842, 5.929], [4.91, 8.514, 10.302], [6.499, 3.457, 7.252], [7.624, 4.631, 7.296], [4.256, 3.054, 6.097], [7.015, 5.874, 6.472], [8.949, 10.359, 5.556], [6.632, 9.505, 12.052], [7.37, 8.236, 5.43], [9.909, 0.288, 14.047], [3.783, 0.12, 7.125], [2.64, 4.319, 9.861], [3.461, 9.398, 6.094], [5.599, 8.309, 11.752], [7.291, 8.768, 8.636], [8.755, 1.414, 7.622], [9.941, 3.864, 13.687], [9.269, 4.904, 12.682], [7.653, 3.994, 10.186], [0.074, 1.247, 12.904], [4.917, 4.3, 11.857], [2.096, 7.242, 5.225], [6.136, 8.044, 7.746], [7.091, 1.838, 5.492], [2.037, 7.299, 11.885], [9.135, 4.276, 6.841], [0.604, 6.722, 5.712], [6.324, 7.329, 6.283], [3.176, 3.6, 8.477], [2.054, 5.061, 13.376], [1.347, 7.462, 14.364], [7.611, 2.432, 9.729], [7.843, 4.937, 8.859], [9.776, 2.42, 5.346], [7.725, 8.086, 9.994], [1.351, 8.147, 9.293], [1.421, 3.504, 6.512], [3.222, 7.095, 7.548], [8.879, 4.317, 11.213], [3.409, 7.758, 6.07], [8.639, 8.682, 7.677], [6.486, 6.146, 13.431], [4.869, 7.239, 5.561], [2.819, 0.849, 12.912], [10.0, 7.893, 5.447], [8.78, 8.806, 6.029], [4.596, 0.69, 10.944], [7.026, 10.352, 8.884], [6.298, 4.166, 11.037], [1.296, 6.424, 13.112], [6.537, 7.202, 14.672], [1.722, 3.25, 10.633], [5.224, 0.85, 6.901], [3.758, 9.966, 8.586], [7.896, 5.325, 13.505], [3.861, 4.884, 10.789], [0.204, 5.249, 5.092], [0.657, 6.54, 7.33], [4.066, 9.878, 10.149], [5.748, 2.313, 6.38], [9.255, 0.482, 10.096], [7.071, 5.061, 16.802], [5.116, 0.167, 18.157], [7.802, 1.94, 23.621], [7.597, 2.235, 17.268], [7.064, 3.779, 18.65], [3.878, 3.851, 19.493], [2.134, 7.329, 19.181], [-0.018, 0.435, 17.426], [3.845, 8.612, 19.353], [2.552, 5.444, 23.614], [9.584, 6.252, 18.814], [10.243, 1.943, 23.564], [2.944, 2.075, 15.933], [7.804, 5.438, 23.616], [2.545, 8.944, 23.618], [10.197, 7.195, 21.607], [8.948, 7.192, 23.193], [8.973, 4.374, 18.649], [6.361, 8.94, 22.093], [2.636, 0.089, 17.816], [8.949, 0.189, 23.196], [0.882, 5.868, 19.769], [7.474, 3.686, 21.804], [5.387, 0.982, 13.649], [3.711, 6.004, 19.324], [3.695, 0.191, 23.194], [4.948, 0.19, 21.609], [7.477, 0.187, 21.807], [10.387, -0.325, 19.242], [4.948, 7.189, 21.607], [3.696, 7.193, 23.19], [3.698, 3.692, 23.195], [6.561, 0.255, 19.452], [5.535, 7.703, 17.408], [1.188, 1.224, 19.654], [1.112, 5.445, 22.087], [7.4, 7.051, 16.688], [6.19, 5.235, 19.911], [6.362, 5.439, 22.092], [7.476, 7.191, 21.805], [4.948, 3.69, 21.61], [10.199, 0.191, 21.608], [5.119, 3.46, 18.014], [10.244, 5.444, 23.561], [1.615, 1.987, 17.47], [9.192, 1.303, 15.123], [0.551, 3.092, 16.221], [2.226, 7.195, 21.799], [2.227, 0.194, 21.802], [6.349, 8.892, 20.069], [6.361, 1.937, 22.094], [5.515, 7.134, 19.414], [1.109, 8.944, 22.088], [6.688, 2.154, 19.976], [3.961, 9.078, 17.208], [10.24, 8.944, 23.563], [1.112, 1.943, 22.09], [2.55, 1.944, 23.619], [4.494, 8.552, 12.918], [7.704, 7.032, 18.706], [9.547, 6.316, 16.746], [3.797, 1.924, 20.034], [4.986, 8.94, 23.561], [8.949, 3.688, 23.191], [4.992, 1.94, 23.567], [4.994, 5.444, 23.567], [7.797, 8.94, 23.626], [2.226, 3.693, 21.804], [2.287, 3.536, 18.46], [3.102, 0.169, 19.777], [10.198, 3.689, 21.605], [8.439, 0.351, 16.708], [6.39, 6.919, 12.006], [8.382, -0.079, 18.813], [8.715, 9.825, 13.522], [8.657, 9.32, 11.401], [5.171, 1.863, 16.193], [4.265, 2.907, 12.36], [10.239, 6.215, 12.56], [-0.021, 8.174, 18.45], [6.222, 9.548, 14.197], [2.33, 7.832, 17.221], [8.611, 8.792, 16.311], [2.613, 9.282, 13.801], [6.622, 0.06, 15.978], [0.94, 1.153, 10.881], [9.003, 3.883, 15.918], [1.669, 2.958, 14.092], [1.49, 9.123, 20.076], [0.284, 9.193, 11.522], [4.052, 9.566, 15.32], [0.247, 8.19, 16.205]]}, "run_times": ["melt and quench of 2 cells with the learned potential PET-MAD, 64 runs (164 atoms): 2,017 to 5,329 s each on 4 vCPUs (AMD EPYC, Intel Xeon).", "r²SCAN relaxation, 128 runs (164 atoms): 129 to 757 s each on 16 vCPUs (AMD EPYC, Intel Xeon).", "HSE06 single point, 4 runs (164 atoms): 446 to 732 s each on 16 vCPUs (AMD EPYC, Intel Xeon)."]}